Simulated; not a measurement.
{"formula": "SrAgSb", "space_group": "P-62m", "property": "Mössbauer parameters", "of": {"nucleus": "121Sb"}, "method": {"name": "r²SCAN+rVV10", "program": "dft", "known_error": "These runs use's own PAW data, which differ from the ground state's."}, "notes": ["The parameters are for atoms at rest. Velocities are for the γ ray of 37.13 keV. The coupling is eQVzz, for the ground level's tabulated quadrupole moment Q of −543 mb (Stone, IAEA, INDC(NDS)-0833, 2021). A site's number counts its element's sites in the structure's order.", "Spin–orbit coupling is left out, which can move the gradients at and beside Sb. In our tests it moved some heavy elements' by next to nothing, and Bi's in Bi₂Se₃ by over half.", "The remaining notes are on the crystal's structure and ground state.", "The ground state's two gaps alone don't show whether spin–orbit coupling has inverted the bands."], "caution": "The crystal's structure or ground state is in some doubt; see the notes after the results.", "structure": {"cell": {"a": 7.698, "c": 4.714}, "sites": [["Sr", "3f", 0.4228, 0, 0], ["Ag", "3g", 0.7582, 0, 0.5], ["Sb", "1a", 0, 0, 0], ["Sb", "2d", "1/3", "2/3", 0.5]], "relaxed_in": "r²SCAN+rVV10", "starting_structure": "a calculated one from the Open Quantum Materials Database"}, "values": {"sites": {"Sb1": {"isomer_shift_mm_per_s": 0.87, "quadrupole_coupling_mm_per_s": -7.87, "Vzz_1e21_V_per_m2": 17.9, "asymmetry": 0, "Vzz_axis": "along c"}, "Sb2": {"isomer_shift_mm_per_s": 1.24, "quadrupole_coupling_mm_per_s": 9.05, "Vzz_1e21_V_per_m2": -20.6, "asymmetry": 0, "Vzz_axis": "along c"}}, "mean_isomer_shift_mm_per_s": 1.11}, "ground_state": {"method": "r²SCAN+rVV10", "program": "dft", "energy_above_hull_meV_per_atom": 57, "magnetic_order": "none"}, "notes_on_the_results": {"notes": ["By Löwdin's projections in the DFT code, Sb1's valence shell holds 1.58 s and 4.05 p electrons, of which the p orbital along the axis of Vzz holds 1.30 electrons, and the two across it 1.37 each on average; Sb2's valence shell holds 1.47 s and 4.00 p electrons, of which the p orbital along the axis of Vzz holds 1.40 electrons, and the two across it 1.30 each on average. These counts move charge from anions to cations, so they compare only between sites with like neighbours, and to about 0.03 electron. In our tests an imbalance of under 0.2 electron followed the gradient poorly. In a few test crystals an s electron was worth about −19 mm/s of shift, and a p electron +1.", "The isomer shift is against InSb, from the density at the nucleus by a straight line that is fitted to the measured shifts of 16 sites. How well it ranks similar crystals hasn't been tested.", "The remaining notes are on the crystal's structure and ground state.", "The crystal lies 57 meV per atom above another structure of this formula, one built by analogy with a form of CaAgSb, in space group P6_3/mmc.", "The ground state's bands, in r²SCAN+rVV10, touch or overlap only slightly, and that functional can close a real gap."]}, "run_times": {"this_property": ["r²SCAN+rVV10 single point with electric field gradients (9 atoms, 2,057 k-points): 2.2 min on 4 vCPUs (Intel Xeon).", "r²SCAN+rVV10 single point with electric field gradients on a coarser k-mesh as a check (9 atoms, 1,134 k-points): 59 s on 4 vCPUs (Intel Xeon).", "r²SCAN+rVV10 single point (9 atoms, 200 k-points): 19 s on 4 vCPUs (AMD EPYC).", "Together these used 14 vCPU-minutes."]}}